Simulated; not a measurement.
{"formula": "Sc2CoNi", "space_group": "P4/mmm", "property": "plasma frequency and Fermi velocity", "method": {"name": "r²SCAN", "program": "The DFT code and BoltzTraP2 26.3.1", "known_error": "In our tests on 28 metals, its plasma frequencies missed the measured ones by 13% in the median and were mostly too high, most of all in the magnets Fe and FeSn, at 1.7 and 2.6 times the measured."}, "notes": ["BoltzTraP2 interpolated the bands from 315 irreducible k-points. The sums over the Fermi surface are at 300 K, without spin–orbit coupling. The plasma frequency is Drude's, unscreened. All electrons are taken to have one mean free path λ, which isn't calculated. Correlations that make electrons heavier are left out.", "These are the figures of the magnetic order that is given, and can change much with that order.", "The remaining notes are on the crystal's structure and ground state.", "r²SCAN puts the magnetic metals Cr, Fe and Co too low in energy beside many of their compounds, so one that has been made can seem unstable, most of all where that element is among its competing phases.", "r²SCAN can give a metal moments that are too large, or that the real one lacks, and can choose the wrong order."], "caution": "The crystal's structure or ground state is in some doubt; see the notes after the results.", "structure": {"cell": {"a": 4.439, "c": 3.179}, "sites": [["Sc", "2e", 0, 0.5, 0.5], ["Co", "1a", 0, 0, 0], ["Ni", "1c", 0.5, 0.5, 0]], "relaxed_in": "r²SCAN", "starting_structure": "a calculated one from the Alexandria database"}, "values": {"plasma_frequency_eV": 5.26, "rms_fermi_velocity_1e5_m_per_s": 6.43, "resistivity_times_mean_free_path_1e-16_ohm_m2": 11.6, "lowest_plasma_frequency_eV": 5.04, "highest_plasma_frequency_eV": 5.68, "resistivity_times_mean_free_path_along_best_axis_1e-16_ohm_m2": 9.49, "resistivity_times_mean_free_path_along_worst_axis_1e-16_ohm_m2": 13.1, "spin_polarisation_of_current_percent": 60}, "ground_state": {"method": "r²SCAN", "program": "dft", "energy_above_hull_meV_per_atom": 6, "magnetic_order": "ferromagnetic"}, "notes_on_the_results": {"notes": ["The plasma frequency is 5.04 eV in the ab plane and 5.68 along c, with a root mean square of 5.26.", "The resistivity times λ is 13.1 × 10⁻¹⁶ Ω m² in the ab plane and 9.49 along c, with a harmonic mean of 11.6.", "The mean plasma frequency is 4.71 eV for the majority spin and 2.34 eV for the minority spin, which add in squares. In these sums the two spins have 0.29 and 0.11 states per eV and atom, with root-mean-square velocities of 6.80 and 5.36 × 10⁵ m/s. With one relaxation time, the current's spin polarisation is 60%, in favour of the majority spin.", "The remaining notes are on the crystal's structure and ground state.", "The crystal lies 6 meV per atom above another structure of this formula, one from Alexandria in space group P4/mmm too but with its atoms arranged differently."]}, "run_times": {"this_property": ["r²SCAN single point with band energies, 3 runs (4 atoms, 3,328 k-points, spin-polarised): from 12 s (bands at 125 k-points) to 19 s (bands at 320 k-points) on 16 vCPUs (Intel Xeon), summing to 44 s.", "BoltzTraP2, band interpolation and Boltzmann transport, 2 runs (4 atoms, 8 bands): 16 s (125 irreducible k-points) and 21 s (315 irreducible k-points) on 4 vCPUs (Intel Xeon).", "Together these used 14 vCPU-minutes."]}}